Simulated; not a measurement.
{"formula": "BaZn(BO3)F", "space_group": "P-6", "property": "point defect", "of": {"defect": "Fe on Zn's site"}, "method": {"name": "DD-RSH-CAM supercell at one k-point, with the atoms held where r²SCAN left them after a search in PBEsol, and corrected for its size", "program": "VASP 6.6.1, with our DFT code for the band gap and the permittivities, and pydefect 0.10.1 for the correction", "known_error": "Only four levels of V to Ni in semiconductors were checked, which were 0.5 eV from measured ones on average and up to 1.2."}, "notes": ["Charges from +2 to −2 were calculated, in a supercell of 56 atoms whose images lie 10.0 Å apart. There, at one mean-value k-point, away from Γ, VASP relaxed 31 defect structures with PBEsol, and then, with r²SCAN, the best at each charge that the defect held. A relaxation stops, often at its first step in the second functional, once it is predicted to gain under 4 meV more in the first or 8 meV in the second, and that gain is counted. One that runs out of steps may have up to 50 meV left. The size correction (after Kumagai and Oba) uses a static permittivity of 8.9 to 11.7 by axis.", "VASP then ran DD-RSH-CAM on four of the defect's structures and on the perfect cell, with the atoms held. Those are the states that were stable in r²SCAN or might become so, with any other spin that lay lowest in PBEsol but that neither of the two could hold, and the hybrid hasn't tested any other charge. The valence-band top is the perfect cell's highest level, moved by r²SCAN's step from its k-point to the true top, and the gap of 7.8 eV is DD-RSH-CAM's by our DFT code. DD-RSH-CAM's share of exact exchange falls from 100% at short range to 34% at long range, which is the inverse of the crystal's electronic permittivity, and is half way between at 0.3 Å.", "An electron that might trap itself beside it wasn't sought. Only the nearest neighbours are listed, so longer bonds may be left out.", "In our tests on nine oxides of Zn, Cd or main-group metals, DD-RSH-CAM's gap was always wider than the measured one, by 0.7 eV on average. So this gap may be too wide, and levels may lie nearer one edge or both than is given.", "The remaining notes are on the crystal's structure and ground state.", "The gap in r²SCAN is typically 20 to 30% too narrow, by our tests."], "caution": "Some of these results are doubtful; see the notes after them.", "values": {"host_band_gap_eV": 7.75, "stable_charges": [1, 0], "transition_levels": [{"charges": "+1/0", "above_valence_band_eV": 4.54, "below_conduction_band_eV": 3.21}]}, "structure": {"cell": {"a": 5.062, "c": 4.294}, "sites": [["Ba", "1a", 0, 0, 0], ["Zn", "1d", "1/3", "2/3", 0.5], ["B", "1f", "2/3", "1/3", 0.5], ["O", "3k", 0.3837, 0.074, 0.5], ["F", "1c", "1/3", "2/3", 0]], "relaxed_in": "r²SCAN", "starting_structure": "a measured one from the Crystallography Open Database"}, "ground_state": {"method": "r²SCAN", "program": "our DFT code", "energy_above_hull_meV_per_atom": 8, "magnetic_order": "none"}, "notes_on_the_results": {"notes": ["As the Fermi level rises through the gap, the defect's charge goes from +1 to 0. (+1/0) lies 4.54 eV above the valence-band top and 3.21 eV below the conduction-band bottom. No negative state was found to be stable in the gap.", "Counting from the valence-band top, the study from r²SCAN's energies, in HSE06's gap of 5.5 eV, has (+1/0) at 3.00 eV. That puts (+1/0) 2.47 eV below HSE06's conduction-band bottom.", "At a charge of 0, with four unpaired electrons and 97% of the atoms' spin on one Fe, it has 3 O at 1.94 to 2.04 Å and 2 F at 2.15 Å, where Zn had 3 O at 1.95 Å and 2 F at 2.15 Å. At a charge of +1, with five unpaired electrons and 91% of the atoms' spin on one Fe, it has 3 O at 1.90 Å and 2 F at 2.00 Å, where Zn had 3 O at 1.95 Å and 2 F at 2.15 Å.", "In DD-RSH-CAM some of the charge is in a band at a charge of −1 and −2, so those are left out.", "At a charge of +2 at least one starting structure didn't settle, or rearranged the whole cell, and is left out. Where Fe has a partly filled d or f shell, its levels are less sure, since its structures and spins come from semilocal functionals, and a hybrid too can misplace such a shell.", "These further numbers aren't settled. A state at a charge of −1 isn't counted, since some of the charge is in a band. If it is counted, then by DD-RSH-CAM's own states, at +1, 0, −1 and −2, (0/−1) lies 0.07 eV below the conduction-band bottom. The energy of so spread an electron depends on the cell. At its one k-point, the perfect crystal's lowest empty level lies 0.46 eV above the conduction-band bottom, and the electron gains up to 0.67 eV by exchange with itself."]}, "run_times": {"this_property": ["Our DFT code, r²SCAN DFPT permittivity and Born charges with their ground state (7 atoms, 150 k-points, further k-points of its own for the field's response): 13 s on 4 vCPUs (AMD EPYC).", "Our DFT code, RPA@r²SCAN dielectric matrix at one q-point with its ground state (7 atoms, 2×2×2 k-mesh, 855 empty bands, 150 eV screening cutoff): 11 s on 4 vCPUs (AMD EPYC).", "Our DFT code, DD-RSH-CAM single point (7 atoms, 80 k-points): 15 s on 16 vCPUs (AMD EPYC).", "Our DFT code, DD-RSH-CAM's screened stand-in single point with band energies (7 atoms, 80 k-points, bands at 3 k-points): 29 s on 16 vCPUs (AMD EPYC).", "Our DFT code, r²SCAN single point (7 atoms, 150 k-points): 5 s on 4 vCPUs (Intel Xeon 6975P-C).", "Our DFT code, HSE06 single point with band energies (7 atoms, 80 k-points, bands at 3 k-points): 20 s on 16 vCPUs (AMD EPYC).", "Our DFT code, r²SCAN single point with band energies (7 atoms, 252 k-points, bands at 4 k-points): 7 s on 4 vCPUs (AMD EPYC).", "Our DFT code, r²SCAN DFPT Γ-point phonons, permittivity and Born charges with their ground state (7 atoms, 150 k-points, further k-points of its own for the field's response): 10 s on 16 vCPUs (AMD EPYC).", "pydefect, finite-size charge corrections, 34 runs: 2 to 5 s each on 4 vCPUs, summing to 97 s.", "Its runs, timed or not, include those on the perfect crystal, and the semilocal search for the defect's structures."]}}